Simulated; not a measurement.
{"formula": "C16H13NO4S", "space_group": "P-1", "property": "orbital make-up of the electronic states", "method": {"name": "r²SCAN+rVV10, with Löwdin's projections of the states", "program": "our DFT code", "known_error": "In our tests on 61 crystals, our DFT code and VASP agreed within 0.05 eV on a centre and 1 point on a share nine times in ten, but another choice of orbitals often changes a share by 10 to 60% of itself, and typically moves a centre by 0.1 eV, or by 0.3 for an early metal's d and 0.7 for a metal's p."}, "notes": ["Our DFT code projects the states on free atoms' orbitals, made orthogonal by Löwdin's method, and our own script averages over energy, so counts and shares are approximate.", "A shell's centre is the mean energy of the middle 80% of its filled states, over all its element's atoms, and its marks are the means around their 10% and 90% points. Its count includes its share of the bonds, so a formally empty shell has one too.", "Energies are from the valence-band top, and states are counted down to −12 eV. A shell may have gaps between its marks, so its centre is a mean and needn't be a level. Weight in a distant band can pull a mark far out, and the centre too.", "The shares of the highest filled and the lowest empty state are means over any states that are degenerate with them. Those within 0.3 eV can differ, since a flatter band nearby can outweigh that state.", "The rest of the states lies in shells that aren't named, such as most elements' outer s, or in no orbital, as between the atoms.", "The remaining notes are on the crystal's structure and ground state.", "In a crystal of molecules, the gap in r²SCAN+rVV10 was typically 35 to 45% narrower than by G₀W₀ in our tests."], "caution": "Some of these results are doubtful; see the notes after them.", "values": {"filled_shells": {"C 2p": {"electrons_per_atom": 2.8, "centre_eV": -4.93, "lower_mark_eV": -9.5, "upper_mark_eV": -1.1}, "H 1s": {"electrons_per_atom": 0.7, "centre_eV": -5.78, "lower_mark_eV": -9.8, "upper_mark_eV": -3.2}, "O 2p": {"electrons_per_atom": 4.6, "centre_eV": -4.17, "lower_mark_eV": -8.1, "upper_mark_eV": -1.5}, "N 2p": {"electrons_per_atom": 3.7, "centre_eV": -5.56, "lower_mark_eV": -10.0, "upper_mark_eV": -1.1}, "S 3p": {"electrons_per_atom": 1.5, "centre_eV": -7.77, "lower_mark_eV": -10.7, "upper_mark_eV": -4.5}}, "shares_within_0.3_eV_of_the_valence_band_top_percent": {"C 2p": 71, "O 2p": 14, "N 2p": 13, "the rest": 2}, "shares_within_0.3_eV_of_the_conduction_band_bottom_percent": {"C 2p": 77, "O 2p": 13, "H 1s": 3, "N 2p": 1, "S 3p": 1, "the rest": 4}, "shares_of_the_highest_filled_state_percent": {"C 2p": 73, "N 2p": 17, "O 2p": 7, "the rest": 2}, "shares_of_the_lowest_empty_state_percent": {"C 2p": 78, "O 2p": 13, "H 1s": 4, "S 3p": 1, "N 2p": 1, "the rest": 4}}, "structure": {"cell": {"a": 7.878, "b": 8.075, "c": 11.29, "alpha": 81.64, "beta": 86.56, "gamma": 70.79}, "sites": [["C", "2i", 0.0279, 0.0933, 0.2774], ["C", "2i", 0.0237, 0.7769, 0.541], ["C", "2i", 0.0864, 0.3543, 0.6423], ["C", "2i", 0.0885, 0.8401, 0.6305], ["C", "2i", 0.0947, 0.6487, 0.3579], ["C", "2i", 0.1543, 0.2231, 0.4598], ["C", "2i", 0.1844, 0.601, 0.9986], ["C", "2i", 0.2074, 0.0897, 0.2763], ["C", "2i", 0.2086, 0.295, 0.5548], ["C", "2i", 0.2232, 0.4198, 0.0273], ["C", "2i", 0.2682, 0.1542, 0.3658], ["C", "2i", 0.2785, 0.6642, 0.9044], ["C", "2i", 0.3529, 0.3045, 0.9621], ["C", "2i", 0.3938, 0.3061, 0.5544], ["C", "2i", 0.4098, 0.5508, 0.8389], ["C", "2i", 0.4463, 0.3697, 0.8687], ["H", "2i", 0.0663, -0.0084, 0.1174], ["H", "2i", 0.0859, 0.691, 0.0507], ["H", "2i", 0.1203, 0.4088, 0.7163], ["H", "2i", 0.1543, 0.3693, 0.1025], ["H", "2i", 0.2261, 0.8398, 0.6254], ["H", "2i", 0.2975, 0.0382, 0.2041], ["H", "2i", 0.383, 0.1631, 0.9854], ["H", "2i", 0.4061, 0.1531, 0.3618], ["H", "2i", 0.4113, 0.3725, 0.6277], ["H", "2i", 0.4212, 0.379, 0.47], ["H", "2i", 0.4867, 0.6018, 0.7691], ["H", "2i", 0.4949, 0.1743, 0.5629], ["H", "2i", 0.4482, 0.719, 0.18], ["O", "2i", 0.1428, 0.7148, 0.4531], ["O", "2i", 0.2121, 0.5972, 0.2843], ["O", "2i", 0.212, 0.9699, 0.9819], ["O", "2i", 0.3577, 0.9294, 0.7824], ["N", "2i", 0.0272, 0.9736, 0.8159], ["S", "2i", 0.2318, 0.8939, 0.8714]], "relaxed_in": "r²SCAN+rVV10", "starting_structure": "a measured one from the Crystallography Open Database"}, "ground_state": {"method": "r²SCAN+rVV10", "program": "our DFT code", "energy_above_hull_meV_per_atom": 225, "magnetic_order": "none"}, "notes_on_the_results": {"notes": ["What a shell has below the lowest energy that is counted, as in the 2s bands of N, O and F, is left out, so its count can be short. That limit may run through a band here, so the marks and centres of S 3p may depend on it.", "The remaining notes are on the crystal's structure and ground state.", "Its volume ends 6% smaller than in the measured structure from which it began. The calculation leaves out thermal and zero-point expansion."]}, "run_times": {"this_property": ["Our DFT code, r²SCAN+rVV10 single point with density of states (70 atoms, 48 k-points, 320-point k-mesh for the density of states): 2.7 min on 16 vCPUs (AMD EPYC)."]}}